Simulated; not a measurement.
{"formula": "SrAl2GeO6", "space_group": "C2/c", "property": "point defect", "of": {"defect": "Si on Al's site"}, "method": {"name": "DD-RSH-CAM supercell at one k-point, with the atoms held where r²SCAN left them after a search in PBEsol, and corrected for its size", "program": "VASP 6.6.1, with our DFT code for the band gap and the permittivities, and pydefect 0.10.1 for the correction", "known_error": "Seventeen donors' levels were 0.19 eV from measured ones on average, but the six deeper than 0.1 eV were 0.4 off and the worst 1.7."}, "notes": ["Charges from +1 to −1 were calculated, in a supercell of 80 atoms whose images lie 10.2 Å apart. There, at one mean-value k-point, away from Γ, VASP relaxed twelve defect structures with PBEsol, and then, with r²SCAN, the best at each charge that the defect held. A relaxation stops, often at its first step in the second functional, once it is predicted to gain under 4 meV more in the first or 8 meV in the second, and that gain is counted. One that runs out of steps may have up to 50 meV left. The size correction (after Kumagai and Oba) uses a static permittivity of 6.3 to 8.3 by axis.", "Only the nearest neighbours are listed, so longer bonds may be left out.", "In our tests on nine oxides of Zn, Cd or main-group metals, DD-RSH-CAM's gap was always wider than the measured one, by 0.7 eV on average. So this gap may be too wide, and levels may lie nearer one edge or both than is given.", "The remaining notes are on the crystal's structure and ground state.", "The gap in r²SCAN is typically 20 to 30% too narrow, by our tests."], "caution": "Some of these results are doubtful; see the notes after them.", "values": {"host_band_gap_eV": 8.13, "stable_charges": null, "transition_levels": [{"charges": "+1/-1", "above_valence_band_eV": null, "below_conduction_band_eV": null}]}, "structure": {"cell": {"a": 9.625, "b": 10.931, "c": 5.618, "beta": 110.07}, "sites": [["Sr", "4e", 0, 0.1542, 0.25], ["Al", "8f", 0.2362, 0.08, 0.8419], ["Ge", "4e", 0, 0.6947, 0.25], ["O", "8f", 0.0779, 0.3739, 0.0439], ["O", "8f", 0.1354, 0.2117, 0.698], ["O", "8f", 0.179, 0.0229, 0.0849]], "relaxed_in": "r²SCAN", "starting_structure": "a calculated one from the Alexandria database"}, "ground_state": {"method": "r²SCAN", "program": "our DFT code", "energy_above_hull_meV_per_atom": 60, "magnetic_order": "none"}, "notes_on_the_results": {"notes": ["VASP then ran DD-RSH-CAM on three of the defect's structures and on the perfect cell, with the atoms held. Those are the states that were stable in r²SCAN or might become so, and the hybrid hasn't tested any other charge. The valence-band top is the perfect cell's highest level, moved by r²SCAN's step from its k-point to the true top, and the gap of 8.1 eV is DD-RSH-CAM's by our DFT code. DD-RSH-CAM's share of exact exchange falls from 100% at short range to 37% at long range, which is the inverse of the crystal's electronic permittivity, and is half way between at 0.4 Å.", "The study in r²SCAN has these doubts. At a charge of −1, but for the move of the conduction-band bottom to HSE06's, electrons are bound hardly more deeply than in the perfect crystal, if at all, and may lie on the host. So that charge isn't counted. Whether a charge more negative than +1 is stable isn't known, since that turns on an energy that this method can't give. The hybrid ran only on its structures, so a level beside a charge of −1 isn't settled here either.", "As the Fermi level rises through the gap, the defect's charge seems to go from +1 to −1. (+1/−1) isn't settled, and came out 6.68 eV above the valence-band top and 1.44 eV below the conduction-band bottom. It takes more than one electron at once (negative U), and there the charge 0 lies 0.22 eV higher.", "Counting from the valence-band top, the study from r²SCAN's energies, in HSE06's gap of 5.6 eV, has (+1/−1) at 4.61 eV. That puts (+1/−1) 1.00 eV below HSE06's conduction-band bottom. Not all of that study's levels are settled.", "At a charge of +1, it has 4 O at 1.64 Å, where Al had 4 O at 1.76 Å. At a charge of −1, it has 4 O at 1.57 to 1.67 Å, where Al had 4 O at 1.76 Å, and 2 O atoms have moved 0.8 to 1.0 Å off their sites.", "At a charge of −1, DD-RSH-CAM leaves a force of 1.6 eV/Å, net of any in the perfect cell, on an atom, so that state might gain up to some tenths of an eV by relaxing."]}, "run_times": {"this_property": ["Our DFT code, r²SCAN DFPT permittivity and Born charges with their ground state (20 atoms, 36 k-points, further k-points of its own for the field's response): 18 s on 16 vCPUs (AMD EPYC).", "Our DFT code, RPA@r²SCAN dielectric matrix at one q-point with its ground state (20 atoms, 2 k-points, 1,158 empty bands, 150 eV screening cutoff): 34 s on 16 vCPUs (Intel Xeon).", "Our DFT code, DD-RSH-CAM single point (20 atoms, 24 k-points): 64 s on 16 vCPUs (Intel Xeon).", "Our DFT code, r²SCAN single point (20 atoms, 36 k-points): 25 s on 4 vCPUs (Intel Xeon).", "Our DFT code, HSE06 single point (20 atoms, 24 k-points): 62 s on 16 vCPUs (Intel Xeon).", "Our DFT code, r²SCAN single point with band energies (20 atoms, 75 k-points, bands at 4 k-points): 32 s on 4 vCPUs (Intel Xeon).", "Our DFT code, r²SCAN DFPT Γ-point phonons, permittivity and Born charges with their ground state (20 atoms, 36 k-points, further k-points of its own for the field's response): 82 s on 16 vCPUs (Intel Xeon).", "pydefect, finite-size charge corrections, 13 runs: 2 to 3 s each on 4 vCPUs (AMD EPYC), summing to 31 s.", "Its runs, timed or not, include those on the perfect crystal, and the semilocal search for the defect's structures."]}}